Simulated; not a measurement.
{"formula": "CaGaSi", "space_group": "P6_3/mmc", "property": "relaxed structure and formation energy", "method": {"name": "r²SCAN", "program": "dft", "known_error": "On alloys and other crystals with few anions or none in our tests, it missed measured formation enthalpies by 0.05 eV per atom and volumes by 1.5% on average. Its competing phases and elements may have used any of our builds. Put on one zero, their energies agreed within 0.13 meV per atom in nine of ten, but about one magnetic run in fifty ended in another state."}, "notes": ["A learned potential took the relaxation's first steps, and DFT finished it. No distortion of lower symmetry was looked for, except any that an order of spins or orbitals brings, so the crystal may be unstable against one.", "The hull is built from a list of measured and predicted phases of these elements, in the same method. Most of those were relaxed by a learned potential and then loosely by DFT, which in a few left the potential's cell as it was.", "The states at the Fermi level are averaged over about 0.1 eV.", "A label such as Ca1 counts that element's sites, in the structure's order.", "The formation energy is relative to fcc Ca, α-Ga and diamond Si."], "caution": "Some of these results are doubtful; see the notes after them.", "structure": {"cell": {"a": 4.108, "c": 26.424}, "sites": [["Ca", "2a", 0, 0, 0], ["Ca", "4e", 0, 0, 0.1671], ["Ga", "2c", "1/3", "2/3", 0.25], ["Ga", "4f", "1/3", "2/3", 0.0915], ["Si", "2d", "1/3", "2/3", 0.75], ["Si", "4f", "1/3", "2/3", 0.5779]], "relaxed_in": "r²SCAN", "before_relaxation": {"source": "a guess, made by putting other elements into another crystal's structure, and relaxing or resizing it with learned potentials", "space_group": "P6_3/mmc", "cell": {"a": 4.075, "c": 26.734}, "sites": [["Ca", "2a", 0, 0, 0], ["Ca", "4e", 0, 0, 0.1669], ["Ga", "2c", "1/3", "2/3", 0.25], ["Ga", "4f", "1/3", "2/3", 0.0942], ["Si", "2d", "1/3", "2/3", 0.75], ["Si", "4f", "1/3", "2/3", 0.5754]]}}, "values": {"formation_energy_eV_per_atom": -0.532, "energy_above_hull_meV_per_atom": 2, "cohesive_energy_eV_per_atom": 3.73, "band_gap_eV": 0.0, "states_at_fermi_level_per_eV_per_atom": 0.32, "unenhanced_sommerfeld_coefficient_mJ_per_K2_per_mol_of_atoms": 0.75, "density_g_per_cm3": 3.56, "volume_Å3_per_atom": 21.46, "magnetic_order": "none", "dimensions_of_bonding": 3, "is_polar": false, "nearest_neighbours_Å": {"Ga–Si": 2.37, "Ca–Ga": 3.1, "Ca–Si": 3.14}, "neighbours": {"Ca1": "6 Si at 3.14 Å and 6 Ga at 3.39 Å", "Ca2": "6 Ga (3 at 3.10 and 3 at 3.23 Å) and 6 Si (3 at 3.23 and 3 at 3.34 Å)", "Ga1": "3 Si at 2.37 Å and 6 Ca at 3.23 Å", "Ga2": "3 Si at 2.40 Å and 6 Ca (3 at 3.10 and 3 at 3.39 Å)", "Si1": "3 Ga at 2.37 Å and 6 Ca at 3.23 Å", "Si2": "3 Ga at 2.40 Å and 6 Ca (3 at 3.14 and 3 at 3.34 Å)"}, "lowest_mixture_of_other_formulas": [{"formula": "Ca3Ga4Si2", "space_group": "C2/m", "share_of_atoms": 0.75, "formation_energy_eV_per_atom": -0.568, "structure_is_from": "Alexandria"}, {"formula": "CaSi2", "space_group": "R-3m", "share_of_atoms": 0.25, "formation_energy_eV_per_atom": -0.431, "structure_is_from": "the Materials Project"}], "energy_above_that_mixture_meV_per_atom": 2}, "measured": ["Measured on CaGaSi (phase not stated): Sommerfeld coefficient 1.3 mJ/(K²·mol of atoms).", "Measured on CaGaSi (phase not stated): band gap 0 eV (a metal, no gap)."], "notes_on_the_results": {"notes": ["Another structure of this formula, one built by analogy with a form of CaAlSi, in space group P-6m2, is level with the crystal, and has nearly the same volume.", "The relaxed crystal is itself among the listed phases, one built by analogy with a form of CaAlSi.", "No moments survive from a start with parallel spins."]}, "run_times": {"relaxation_and_ground_state": ["The learned potential PET-MAD, first guess at the structure, which DFT may not use (18 atoms): 16 s on 4 vCPUs (AMD EPYC).", "r²SCAN single point, 3 runs (18 atoms): from 23 s (162 k-points, light settings) to 37 s (288 k-points) on 4 vCPUs (Intel Xeon), summing to 91 s.", "r²SCAN single point (18 atoms, 162 k-points, spin-polarised, light settings): 14 s on 16 vCPUs (Intel Xeon).", "r²SCAN relaxation (18 atoms, 162 k-points, 6 steps): 12 s on 16 vCPUs (AMD EPYC).", "r²SCAN single point with band energies (18 atoms, 200 k-points, bands at 78 k-points): 23 s on 16 vCPUs (Intel Xeon).", "Together these used 20 vCPU-minutes."]}}